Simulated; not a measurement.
{"formula": "LiMgAlH6", "space_group": "P321", "property": "orbital make-up of the electronic states", "method": {"name": "r²SCAN, with Löwdin's projections of the states", "program": "our DFT code", "known_error": "In our tests on 61 crystals, our DFT code and VASP agreed within 0.05 eV on a centre and 1 point on a share nine times in ten, but another choice of orbitals often changes a share by 10 to 60% of itself, and typically moves a centre by 0.1 eV, or by 0.3 for an early metal's d and 0.7 for a metal's p."}, "notes": ["Our DFT code projects the states on free atoms' orbitals, made orthogonal by Löwdin's method, and our own script averages over energy, so counts and shares are approximate.", "A shell's centre is the mean energy of the middle 80% of its filled states, over all its element's atoms, and its marks are the means around their 10% and 90% points. Its count includes its share of the bonds, so a formally empty shell has one too.", "Energies are from the valence-band top, and states are counted down to −12 eV, or −17 for Al 3p. A shell may have gaps between its marks, so its centre is a mean and needn't be a level. Weight in a distant band can pull a mark far out, and the centre too.", "The shares of the highest filled and the lowest empty state are means over any states that are degenerate with them. Those within 0.3 eV can differ, since a flatter band nearby can outweigh that state.", "The remaining notes are on the crystal's structure and ground state.", "The gap in r²SCAN is typically 20 to 30% too narrow, by our tests."], "caution": "Some of these results are doubtful; see the notes after them.", "structure": {"cell": {"a": 7.949, "c": 4.348}, "sites": [["Li", "3e", 0.2955, 0, 0], ["Mg", "3f", 0.6374, 0, 0.5], ["Al", "1b", 0, 0, 0.5], ["Al", "2d", "1/3", "2/3", 0.0034], ["H", "6g", 0.0941, 0.8852, 0.2812], ["H", "6g", 0.127, 0.5461, 0.2294], ["H", "6g", 0.2222, 0.7625, 0.7789]], "relaxed_in": "r²SCAN", "starting_structure": "a calculated one from the Materials Project"}, "values": {"filled_shells": {"Al 3p": {"electrons_per_atom": 2.1, "centre_eV": -2.97, "lower_mark_eV": -4.4, "upper_mark_eV": -1.7}, "H 1s": {"electrons_per_atom": 1.4, "centre_eV": -2.12, "lower_mark_eV": -5.7, "upper_mark_eV": -0.3}}, "shares_within_0.3_eV_of_the_valence_band_top_percent": {"H 1s": 94, "Al 3p": 2, "the rest": 4}, "shares_within_0.3_eV_of_the_conduction_band_bottom_percent": {"H 1s": 4, "Al 3p": 1, "the rest": 96}, "shares_of_the_highest_filled_state_percent": {"H 1s": 95, "Al 3p": 2, "the rest": 3}, "shares_of_the_lowest_empty_state_percent": {"H 1s": 2, "the rest": 98}}, "ground_state": {"method": "r²SCAN", "program": "our DFT code", "energy_above_hull_meV_per_atom": 0, "magnetic_order": "none"}, "notes_on_the_results": {"notes": ["The rest of the states lies in shells that aren't named, such as most elements' outer s, or in no orbital, as between the atoms. At the conduction-band bottom it is so large that the named shells are a poor description. Most metals' empty p shells aren't projected on, so their neighbours' counts and shares take in part of that weight."]}, "run_times": {"this_property": ["Our DFT code, r²SCAN single point with density of states (27 atoms, 96 k-points, 832-point k-mesh for the density of states): 15 s on 16 vCPUs (AMD EPYC)."]}}